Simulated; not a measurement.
{"formula": "SrCo4In2Ge4", "space_group": "I-42m", "property": "electric field gradients and quadrupole couplings", "method": {"name": "r²SCAN", "program": "dft", "known_error": "In our tests on 74 crystals, 83 quadrupole couplings of various elements lay typically 10% from the measured ones, and within 25% four times in five, though small ones can be far off."}, "notes": ["The gradients are for atoms at rest. Vzz is the tensor's principal value of largest size. A coupling is the size of eQVzz/h, for the isotope's tabulated quadrupole moment Q (Stone, IAEA, INDC(NDS)-0833, 2021).", "Spin–orbit coupling is left out, which can move the gradients at and beside In. In our tests it moved some heavy elements' by next to nothing, and Bi's in Bi₂Se₃ by over half.", "The remaining notes are on the crystal's structure and ground state.", "r²SCAN puts the magnetic metals Cr, Fe and Co too low in energy beside many of their compounds, so one that has been made can seem unstable, most of all where that element is among its competing phases.", "In an intermetallic compound, boride, carbide or silicide of a transition metal, the gap in r²SCAN can be too wide as well as too narrow."], "structure": {"cell": {"a": 6.658, "c": 8.243}, "sites": [["Sr", "2a", 0, 0, 0], ["Co", "8i", 0.1466, 0.1466, 0.399], ["In", "4c", 0, 0.5, 0], ["Ge", "8i", 0.1888, 0.1888, 0.6938]], "relaxed_in": "r²SCAN", "starting_structure": "a calculated one, made by putting other elements into a structure from the Materials Project or the Crystallography Open Database and relaxing it with the learned potential PET-OMat"}, "values": {"sites": {"Sr": {"Vzz_1e21_V_per_m2": -0.97, "asymmetry": 0.0, "isotope": "87Sr", "quadrupole_coupling_size_MHz": 7.18, "highest_NQR_line_MHz": 1.2}, "Co": {"Vzz_1e21_V_per_m2": -4.06, "asymmetry": 0.01, "isotope": "59Co", "quadrupole_coupling_size_MHz": 41.2, "highest_NQR_line_MHz": 8.84}, "In": {"Vzz_1e21_V_per_m2": -20.1, "asymmetry": 0.63, "Vzz_axis": "at right angles to c", "isotope": "115In", "quadrupole_coupling_size_MHz": 375, "highest_NQR_line_MHz": 60.4}, "Ge": {"Vzz_1e21_V_per_m2": -18.1, "asymmetry": 0.28, "isotope": "73Ge", "quadrupole_coupling_size_MHz": 86.0, "highest_NQR_line_MHz": 14.2}}}, "ground_state": {"method": "r²SCAN", "program": "dft", "energy_above_hull_meV_per_atom": 27, "magnetic_order": "none"}, "notes_on_the_results": {"notes": ["By Löwdin's projections, In's p orbital along the axis of Vzz holds 0.80 electrons, and the two across it 0.58 each on average. These counts move charge from anions to cations, so they compare only between sites with like neighbours, and to about 0.03 electron. In our tests such counts followed large changes of a gradient, but not always those of about 10%."]}, "run_times": {"this_property": ["r²SCAN single point with electric field gradients (11 atoms, 192 k-points): 17 s on 4 vCPUs (AMD EPYC).", "r²SCAN single point (11 atoms, 192 k-points): 26 s on 4 vCPUs (AMD EPYC).", "Together these used 2.9 vCPU-minutes."]}}